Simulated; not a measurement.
{"formula": "La8Ir3PdAu4", "space_group": "R-3m", "property": "plasma frequency and Fermi velocity", "method": {"name": "r²SCAN", "program": "The DFT code and BoltzTraP2 26.3.1", "known_error": "In our tests on 28 metals, its plasma frequencies missed the measured ones by 13% in the median and were mostly too high, most of all in the magnets Fe and FeSn, at 1.7 and 2.6 times the measured."}, "notes": ["BoltzTraP2 interpolated the bands from 3009 irreducible k-points. The sums over the Fermi surface are at 300 K, without spin–orbit coupling. The plasma frequency is Drude's, unscreened. All electrons are taken to have one mean free path λ, which isn't calculated. Correlations that make electrons heavier are left out."], "structure": {"cell": {"a": 8.502, "c": 21.585}, "sites": [["La", "6c", 0, 0, 0.24], ["La", "18h", 0.1621, 0.8379, 0.0925], ["Ir", "9d", 0.5, 0, 0.5], ["Pd", "3b", 0, 0, 0.5], ["Au", "3a", 0, 0, 0], ["Au", "9e", 0.5, 0, 0]], "relaxed_in": "r²SCAN", "starting_structure": "a calculated one from the Alexandria database"}, "values": {"plasma_frequency_eV": 3.33, "rms_fermi_velocity_1e5_m_per_s": 4.61, "resistivity_times_mean_free_path_1e-16_ohm_m2": 22.7, "lowest_plasma_frequency_eV": 3.17, "highest_plasma_frequency_eV": 3.62, "resistivity_times_mean_free_path_along_best_axis_1e-16_ohm_m2": 19.8, "resistivity_times_mean_free_path_along_worst_axis_1e-16_ohm_m2": 24.5}, "ground_state": {"method": "r²SCAN", "program": "dft", "energy_above_hull_meV_per_atom": 39, "magnetic_order": "none"}, "notes_on_the_results": {"notes": ["The plasma frequency is 3.17 eV in the ab plane and 3.62 along c, with a root mean square of 3.33. On their own k-mesh, these sums have 0.56 states per eV and atom at the Fermi level.", "The resistivity times λ is 24.5 × 10⁻¹⁶ Ω m² in the ab plane and 19.8 along c, with a harmonic mean of 22.7."]}, "run_times": {"this_property": ["r²SCAN single point with band energies, 16 runs (16 atoms, 5×5×5 k-mesh): from 24 s (bands at 32 k-points) to 2.5 min (bands at 602 k-points) on 16 vCPUs (Intel Xeon), summing to 26 min.", "BoltzTraP2, band interpolation and Boltzmann transport, 6 runs (16 atoms, 12 bands): from 4 s (32 irreducible k-points) to 67 s (3,009 irreducible k-points) on 4 vCPUs (AMD EPYC), summing to 99 s.", "Together these used 7.0 vCPU-hours."]}}